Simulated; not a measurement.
{"formula": "Ba13Bi11O36", "space_group": "P-1", "property": "surface energy and work function", "of": {"face": "(0 1 0)", "termination": "4 O, with 2 O at 0.99 Å beneath it as cut"}, "method": {"name": "r²SCAN on a slab", "program": "dft", "known_error": "In our r²SCAN tests, work functions were 0.2 eV too low on average and up to 0.7 (37 faces of 16 crystals), and five elements' mean surface energies within 21% of measurement; compounds' are untested."}, "notes": ["The surface stress is rough: in our test on one face of a metal, it went from 0.8 to 1.9 N/m with the mesh and the thickness.", "The slab is bare and stoichiometric. A learned potential (PET-OMat) chose its cut and starting positions, from which r²SCAN relaxed it, with its middle held. A reconstruction may have been missed, and no other thickness was tried.", "The values leave out spin–orbit coupling."], "caution": "The crystal's structure or ground state is in some doubt; see the notes after the results.", "values": {"surface_energy_J_per_m2": 0.64, "work_function_eV": 5.15, "tensile_surface_stress_averaged_over_directions_N_per_m": 0.1, "outer_atoms_move_out_from_slab_middle_A": {"O": {"least": -0.43, "greatest": -0.19}}}, "structure": {"cell": {"a": 10.69, "b": 10.795, "c": 10.73, "alpha": 59.56, "beta": 70.15, "gamma": 80.05}, "sites": [["Ba", "1a", 0, 0, 0], ["Ba", "2i", 0.1238, 0.6632, 0.2953], ["Ba", "2i", 0.1256, 0.337, 0.9496], ["Ba", "2i", 0.1228, 0.9909, 0.6239], ["Ba", "2i", 0.3727, 0.6668, 0.5449], ["Ba", "2i", 0.3785, 0.3375, 0.2068], ["Ba", "2i", 0.3777, 0.0047, 0.8738], ["Bi", "1f", 0.5, 0, 0.5], ["Bi", "2i", 0.0049, 0.3345, 0.3315], ["Bi", "2i", 0.2537, 0.0024, 0.2509], ["Bi", "2i", 0.2534, 0.3358, 0.576], ["Bi", "2i", 0.2502, 0.6615, 0.919], ["Bi", "2i", 0.4989, 0.6693, 0.1648], ["O", "2i", 0.1115, 0.4738, 0.646], ["O", "2i", 0.1443, 0.6831, 0.7704], ["O", "2i", 0.1259, 0.8246, 0.4285], ["O", "2i", 0.137, 0.4699, 0.0968], ["O", "2i", 0.1512, 0.3713, 0.4194], ["O", "2i", 0.1169, 0.1392, 0.3255], ["O", "2i", 0.1383, 0.1582, 0.7362], ["O", "2i", 0.1089, 0.7769, 0.0011], ["O", "2i", 0.1617, 0.0426, 0.0954], ["O", "2i", 0.3885, 0.5284, 0.8457], ["O", "2i", 0.363, 0.8515, 0.7399], ["O", "2i", 0.3704, 0.5205, 0.4021], ["O", "2i", 0.3538, 0.3099, 0.7306], ["O", "2i", 0.3893, 0.8597, 0.1847], ["O", "2i", 0.3542, 0.9693, 0.4053], ["O", "2i", 0.3571, 0.6361, 0.0673], ["O", "2i", 0.3982, 0.206, 0.5003], ["O", "2i", 0.3883, 0.175, 0.0792]], "relaxed_in": "r²SCAN", "starting_structure": "a calculated one from the Materials Project", "slab": {"atoms": 120, "thickness_A": 18.6, "surface_cell": {"a": 10.69, "b": 10.73, "gamma": 109.9}}}, "ground_state": {"method": "r²SCAN", "program": "dft", "energy_above_hull_meV_per_atom": 2, "magnetic_order": "none"}, "notes_on_the_results": {"notes": ["The cut breaks 18.5 Ba–O (2.74 to 3.33 Å) and 7.4 Bi–O (2.13 to 2.30 Å) bonds per nm², besides 3.7 Ba–O (3.51 to 3.62 Å) contacts, for the two new faces together.", "The remaining notes are on the crystal's structure and ground state.", "The ground state's Fermi level lies about 0.2 eV below a gap of about 0.7 eV, with 1 hole between them for every 60 atoms.", "By the formula's charges, its Bi has a partly filled s shell, so in the real crystal those ions may split into two valences and open a gap. In our tests BaBiO₃, SrBiO₃ and BiO₂ were metals with one Bi site, but had gaps in lower forms with two."]}, "run_times": {"this_property": ["The learned potential PET-OMat, first guess at the structure, which DFT may not use (60 atoms): 19 s on 4 vCPUs (AMD EPYC).", "The learned potential PET-OMat, screening and relaxations of candidate slabs, 8 runs: from 7 s (at most 112 atoms) to 13 min (at most 200 atoms, 17 faces) on 16 vCPUs, summing to 21 min.", "r²SCAN relaxation in a fixed cell, 5 runs (cell with vacuum): from 4.6 min (120 atoms, 16 k-points, 8 steps) to 26 min (180 atoms, 9 k-points, 9 steps) on 16 vCPUs, summing to 69 min.", "r²SCAN single point, 7 runs: from 2.3 min (60 atoms, 252 k-points) to 16 min (180 atoms, 15 k-points, cell with vacuum) on 16 vCPUs, summing to 65 min.", "r²SCAN single point (60 atoms, 240 k-points): 9 s on one H100 GPU.", "Together these used 41 vCPU-hours and 9 s of an H100.", "These runs were for 5 cuts of its faces together."]}}